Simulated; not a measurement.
{"formula": "Ti2NbFe5B2", "space_group": "P4/mbm", "property": "Mössbauer parameters", "of": {"nucleus": "57Fe"}, "method": {"name": "r²SCAN", "program": "dft", "known_error": "In our tests its isomer shifts missed 37 measured ones by 0.07 mm/s on average, and its splittings were typically a quarter off, but far more in FeSi, FeP and FeSe and where d orbitals are nearly degenerate."}, "notes": ["The parameters are for atoms at rest. Velocities are for the γ ray of 14.41 keV. The splitting has the sign of eQVzz, for the excited level's tabulated quadrupole moment Q of +160 mb (Stone, IAEA, INDC(NDS)-0833, 2021). A site's number counts its element's sites in the structure's order.", "The isomer shift is against α-iron, at room temperature, from the density at the nucleus by a straight line that is fitted to the measured shifts of 37 sites.", "Where the asymmetry is near 1, the signs and Vzz's axis say little.", "The remaining notes are on the crystal's structure and ground state.", "r²SCAN puts the magnetic metals Cr, Fe and Co too low in energy beside many of their compounds, so one that has been made can seem unstable, most of all where that element is among its competing phases."], "structure": {"cell": {"a": 8.67, "c": 2.903}, "sites": [["Ti", "4g", 0.174, 0.674, 0], ["Nb", "2a", 0, 0, 0], ["Fe", "2c", 0, 0.5, 0.5], ["Fe", "8j", 0.0705, 0.2212, 0.5], ["B", "4g", 0.3797, 0.8797, 0]], "relaxed_in": "r²SCAN", "starting_structure": "a calculated one from the Alexandria database"}, "values": {"sites": {"Fe1": {"isomer_shift_mm_per_s": -0.16, "quadrupole_splitting_mm_per_s": 0.93, "Vzz_1e21_V_per_m2": 5.22, "asymmetry": 0.64, "Vzz_axis": "along c"}, "Fe2": {"isomer_shift_mm_per_s": -0.15, "quadrupole_splitting_mm_per_s": 0.41, "Vzz_1e21_V_per_m2": 2.2, "asymmetry": 0.85, "Vzz_axis": "along c"}}, "mean_isomer_shift_mm_per_s": -0.15}, "ground_state": {"method": "r²SCAN", "program": "dft", "energy_above_hull_meV_per_atom": 202, "magnetic_order": "none"}, "notes_on_the_results": {"notes": ["By Löwdin's projections, Fe1's d orbitals hold 6.93 electrons, and dxy + dx²−y² − (dxz + dyz)/2 − dz² is +0.12, with z along the axis of Vzz; Fe2's d orbitals hold 6.94 electrons, and dxy + dx²−y² − (dxz + dyz)/2 − dz² is +0.04, with z along the axis of Vzz. These counts move charge from anions to cations, so they compare only between sites with like neighbours, and to about 0.03 electron. A positive imbalance makes Vzz more positive, but uneven p orbitals, which aren't counted, often outweigh it."]}, "run_times": {"this_property": ["r²SCAN single point with electric field gradients (20 atoms, 864 k-points): 23 s on 16 vCPUs (Intel Xeon).", "r²SCAN single point with electric field gradients (20 atoms, 384 k-points): 64 s on 4 vCPUs (Intel Xeon).", "r²SCAN single point (20 atoms, 384 k-points): 50 s on 4 vCPUs (AMD EPYC).", "Together these used 14 vCPU-minutes."]}}